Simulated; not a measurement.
{"formula": "Ca2Al2Hf2O9", "space_group": "Pbcn", "property": "relaxed structure and formation energy", "method": {"name": "r²SCAN", "program": "dft", "known_error": "On oxides and halides in our tests, it missed measured formation enthalpies by 0.07 eV per atom and volumes by 1% on average. Its competing phases and elements may have used any of our builds. Put on one zero, their energies agreed within 0.13 meV per atom in nine of ten, but about one magnetic run in fifty ended in another state."}, "notes": ["A learned potential took the relaxation's first steps, and DFT finished it. No distortion of lower symmetry was looked for, except any that an order of spins or orbitals brings, so the crystal may be unstable against one.", "The values with spin–orbit coupling rest on a further run, with no atom moved. All the others leave it out.", "The hull is built from a list of measured and predicted phases of these elements, in the same method. Most of those were relaxed by a learned potential and then loosely by DFT, which in a few left the potential's cell as it was.", "In our tests the cohesive energies of 22 transition metals missed by 0.4 eV per atom on average, and a compound carries its elements' errors in proportion.", "A label such as O1 counts that element's sites, in the structure's order.", "The formation energy is relative to fcc Ca, fcc Al, hcp Hf and O₂ molecules.", "Our list of phases has no other structure of this formula, so none was compared.", "The gap in r²SCAN is typically 20 to 30% too narrow, by our tests."], "structure": {"cell": {"a": 9.074, "b": 5.53, "c": 14.904}, "sites": [["Ca", "8d", 0.0643, 0.1392, 0.1442], ["Al", "8d", 0.1586, 0.3073, 0.528], ["Hf", "8d", 0.1537, 0.3587, 0.8326], ["O", "4c", 0, 0.4816, 0.25], ["O", "8d", 0.0125, 0.2318, 0.9266], ["O", "8d", 0.1636, 0.3108, 0.4095], ["O", "8d", 0.1645, 0.0309, 0.7724], ["O", "8d", 0.2279, 0.4227, 0.0723]], "relaxed_in": "r²SCAN", "before_relaxation": {"source": "a guess, made by putting other elements into another crystal's structure, and relaxing or resizing it with learned potentials", "space_group": "Pbcn", "cell": {"a": 9.063, "b": 5.535, "c": 14.938}, "sites": [["Ca", "8d", 0.0654, 0.1387, 0.1445], ["Al", "8d", 0.1583, 0.3066, 0.5276], ["Hf", "8d", 0.1538, 0.3607, 0.8329], ["O", "4c", 0, 0.4805, 0.25], ["O", "8d", 0.0123, 0.2308, 0.926], ["O", "8d", 0.1631, 0.3092, 0.4093], ["O", "8d", 0.1661, 0.0346, 0.7718], ["O", "8d", 0.2272, 0.4225, 0.0717]]}}, "values": {"formation_energy_eV_per_atom": -3.55, "energy_above_hull_meV_per_atom": 0, "cohesive_energy_eV_per_atom": 6.86, "band_gap_eV": 5.74, "gap_is_direct": false, "least_direct_gap_eV": 5.81, "density_g_per_cm3": 5.64, "volume_Å3_per_atom": 12.46, "magnetic_order": "none", "formation_energy_with_spin_orbit_eV_per_atom": -3.549, "band_gap_with_spin_orbit_eV": 5.73, "least_direct_gap_with_spin_orbit_eV": 5.8, "dimensions_of_bonding": 3, "is_polar": false, "nearest_neighbours_Å": {"Al–O": 1.74, "Hf–O": 2.02, "Ca–O": 2.32}, "neighbours": {"Ca": "7 O at 2.32 to 2.60 Å [1 more O at 3.32 Å]", "Al": "4 O (1 at 1.74, 1 at 1.75 and 2 at 1.77 Å) [AlO₄ tetrahedron, angles 102 to 114°]", "Hf": "6 O at 2.02 to 2.22 Å [HfO₆ octahedron, angles 79 to 100°]", "O1": "2 Hf at 2.06 Å (129° apart) and 2 Ca at 2.53 Å", "O2": "1 Al at 1.74 Å, 1 Hf at 2.02 Å (Al–O–Hf 138°) and 1 Ca at 2.41 Å", "O3": "1 Al at 1.77 Å, 2 Hf at 2.16 and 2.22 Å and 1 Ca at 2.41 Å", "O4": "2 Hf at 2.03 and 2.11 Å and 2 Ca at 2.32 and 2.60 Å", "O5": "2 Al at 1.75 and 1.77 Å (133° apart) and 2 Ca at 2.41 and 2.48 Å"}, "shortest_distances_of_other_pairs_Å": {"Ca–Al": 3.07, "Al–Al": 3.22, "Hf–Hf": 3.27, "Ca–Ca": 3.36, "Ca–Hf": 3.41, "Al–Hf": 3.45}, "lowest_mixture_of_other_formulas": [{"formula": "CaHfO3", "space_group": "Pnma", "share_of_atoms": 0.667, "formation_energy_eV_per_atom": -3.654, "structure_is_from": "the Materials Project"}, {"formula": "Al2O3", "space_group": "R-3c", "share_of_atoms": 0.333, "formation_energy_eV_per_atom": -3.308, "structure_is_from": "the Materials Project"}], "energy_above_that_mixture_meV_per_atom": -11}, "notes_on_the_results": {"notes": ["Through its 7 O, Ca shares a face with 1 Ca, edges with 2 Al and 3 Hf, and corners with 2 Ca, 2 Al and 3 Hf. Through its 4 O, Al shares edges with 2 Ca, and corners with 2 Ca, 2 Al (Al–O–Al 133°) and 3 Hf. Through its 6 O, Hf shares edges with 3 Ca and 2 Hf, and corners with 3 Ca, 3 Al and 1 Hf (Hf–O–Hf 129°).", "The relaxed crystal is itself among the listed phases, one built by analogy with a form of Ca₂Al₂Sn₂O₉.", "No moments survive from a start with parallel spins.", "The band gap is indirect, from Γ to a point near k = (0, 0.39, 0). The least direct gap lies at a point near k = (0, 0.36, 0). Here k is in the reciprocal axes of the conventional cell."]}, "run_times": {"relaxation_and_ground_state": ["The learned potential PET-MAD, first guess at the structure, which DFT may not use (60 atoms): 16 s on 4 vCPUs (AMD EPYC).", "r²SCAN single point, 2 runs (60 atoms): 15 s (12 k-points, spin-polarised) and 18 s (60 k-points) on 16 vCPUs (AMD EPYC).", "r²SCAN single point (60 atoms, 12 k-points): 24 s on 4 vCPUs (AMD EPYC).", "r²SCAN relaxation (60 atoms, 12 k-points, 5 steps): 19 s on 16 vCPUs (AMD EPYC).", "r²SCAN single point with band energies, 2 runs (60 atoms, 12 k-points): 25 s (bands at 18 k-points) and 36 s (bands at 37 k-points) on 16 vCPUs (AMD EPYC).", "r²SCAN+SOC single point with band energies (60 atoms, 12 k-points, bands at 14 k-points): 76 s on 16 vCPUs (AMD EPYC).", "Together these used 53 vCPU-minutes."]}}